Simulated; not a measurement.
{"formula": "SrPdCuSn2", "space_group": "I-4m2", "property": "Bader charges", "method": {"name": "r²SCAN, with Bader's analysis of the density", "program": "our DFT code", "known_error": "In our tests on over 100 crystals, our DFT code's and VASP's mean charges of an element differed by 0.01 e in the median, and by about 0.3 e at most, in perchlorates, where our DFT code's match a calculation with all the electrons."}, "notes": ["A Bader charge is not an oxidation state: in a salt it's usually smaller, and in an alloy it also counts how the atoms share the space.", "Our own script averages the atoms' charges, and gives any maximum of the density on a bond between two like atoms of a non-metal or metalloid to those atoms.", "Electrons between the atoms, as in an electride, count as an atom's unless the density has a maximum there.", "The values leave out spin–orbit coupling."], "values": {"mean_charges_e": {"Sr": 1.42, "Pd": -0.81, "Cu": -0.27, "Sn": -0.17}, "mean_basin_volumes_Å3": {"Sr": 20.1, "Pd": 23.7, "Cu": 18.2, "Sn": 27.1}}, "structure": {"cell": {"a": 4.624, "c": 10.868}, "sites": [["Sr", "2a", 0, 0, 0], ["Pd", "2c", 0, 0.5, 0.25], ["Cu", "2d", 0, 0.5, 0.75], ["Sn", "4e", 0, 0, 0.3656]], "relaxed_in": "r²SCAN", "starting_structure": "a calculated one from the Alexandria database"}, "ground_state": {"method": "r²SCAN", "program": "our DFT code", "energy_above_hull_meV_per_atom": 48, "magnetic_order": "none"}, "run_times": {"this_property": ["Our DFT code, r²SCAN single point with Bader charges (5 atoms, 864 k-points): 27 s on 4 vCPUs (AMD EPYC)."]}}